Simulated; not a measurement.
{"formula": "V2OF7", "space_group": "Cm", "property": "dielectric response", "method": {"name": "r²SCAN+U+rVV10 (U = 1 eV on V) finite displacements for the vibrations and the Born charges, by forces and Berry phases, and HSE06 perturbation theory for the electronic permittivity, at 0 K, in its magnetic order", "program": "dft", "known_error": "In our tests of this method on magnetic insulators in which HSE06 gave a value, most of them with a U, the electronic permittivity was typically 5% from the measured one (12 crystals, whose mean errors reached 10%), and the static one typically 7% (15, many measured at room temperature, whose mean errors reached 21%), but no tested crystal was made of layers or chains."}, "notes": ["Perturbation theory here doesn't take r²SCAN with spin, so the electronic permittivity is HSE06's, on the same structure.", "The indices and the reflectance, at normal incidence, hold well below the gap and above the vibrations, and the polarisability is by Clausius and Mossotti's relation. A single permittivity is a mean over directions, and the single index and the reflectance follow from the mean electronic permittivity. The principal indices are listed lowest first, and the birefringence is their spread.", "Tensors have x along a and y in the plane of a and b, and a Born tensor is that of the atom at its site's listed position, with a row for each direction of the field. An element's sites are numbered in the structure's order.", "The listed frequencies are harmonic, at Γ and transverse, with each degenerate set given once. Stability away from Γ wasn't calculated.", "The static permittivity is for a cell that keeps its shape, so it leaves out any part from a piezoelectric strain.", "The remaining notes are on the crystal's structure and ground state.", "In our tests on five chlorides and bromides, the gap in r²SCAN with a U was up to 1.5 eV too narrow. We have tested no fluoride, whose gap may be several eV too narrow.", "r²SCAN+U+rVV10 can choose the wrong magnetic order, or give one to a crystal that really has none.", "A U can give moments to a compound with one d electron that really has none, as it does the metal SrVO₃, and VO₂, whose ions really pair."], "caution": "The crystal's structure or ground state is in some doubt; see the notes after the results.", "structure": {"cell": {"a": 9.655, "b": 5.97, "c": 6.713, "beta": 133.16}, "sites": [["V", "2a", 0, 0, 0], ["V", "2a", 0.0295, 0, 0.5396], ["O", "2a", 0.2203, 0, 0.8459], ["F", "2a", 0.1388, 0, 0.3848], ["F", "2a", 0.7896, 0, 0.9306], ["F", "2a", 0.8692, 0, 0.6156], ["F", "4b", 0.0725, 0.269, 0.0251], ["F", "4b", 0.4554, 0.2282, 0.4212]], "relaxed_in": "r²SCAN+U+rVV10 (U = 1 eV on V)", "starting_structure": "a calculated one from the Alexandria database"}, "values": {"static_permittivity": 7.45, "electronic_permittivity": 2.27, "ionic_permittivity": 5.18, "refractive_index": 1.51, "principal_refractive_indices": [1.449, 1.519, 1.551], "birefringence": 0.103, "reflectance_below_the_gap": 0.041, "electronic_polarisability_Å3_per_formula_unit": 10.0, "static_permittivity_tensor": [[9.66, 0, -6.66], [0, 3.37, 0], [-6.66, 0, 9.31]], "electronic_permittivity_tensor": [[2.21, 0, -0.15], [0, 2.31, 0], [-0.15, 0, 2.29]], "born_charges_e": [{"site": "V1", "mean": 3.76, "tensor": [[3.27, 0, -1.17], [0, 4.04, 0], [-0.61, 0, 3.96]]}, {"site": "V2", "mean": 3.53, "tensor": [[3.92, 0, -0.59], [0, 3.4, 0], [-1.23, 0, 3.28]]}, {"site": "O", "mean": -0.77, "tensor": [[-0.63, 0, -0.09], [0, -0.24, 0], [-0.1, 0, -1.45]]}, {"site": "F1", "mean": -1.15, "tensor": [[-1.36, 0, 1.0], [0, -0.42, 0], [0.95, 0, -1.66]]}, {"site": "F2", "mean": -0.84, "tensor": [[-1.36, 0, -0.06], [0, -0.51, 0], [-0.11, 0, -0.64]]}, {"site": "F3", "mean": -1.09, "tensor": [[-1.57, 0, 0.75], [0, -0.41, 0], [0.85, 0, -1.3]]}, {"site": "F4", "mean": -0.88, "tensor": [[-0.56, -0.37, 0.07], [-0.42, -1.56, -0.12], [0.04, -0.08, -0.53]]}, {"site": "F5", "mean": -0.83, "tensor": [[-0.57, -0.15, 0.01], [-0.16, -1.37, -0.49], [0.08, -0.48, -0.56]]}], "infrared_active_frequencies_cm-1": [44, 93, 115, 121, 125, 141, 147, 158, 165, 186, 198, 211, 248, 266, 322, 323, 334, 390, 429, 485, 502, 703, 707, 766, 767, 794, 1097], "permittivity_that_each_adds": [0.0, 0.04, 0.0, 0.0, 0.76, 1.59, 1.4, 0.05, 0.29, 0.05, 0.01, 0.13, 0.05, 0.06, 0.0, 0.0, 0.0, 0.0, 0.35, 0.05, 0.04, 0.02, 0.0, 0.06, 0.14, 0.06, 0.03], "other_optical_frequencies_cm-1": [], "highest_polar_longitudinal_frequency_cm-1": 1118}, "ground_state": {"method": "r²SCAN+U+rVV10", "program": "dft", "energy_above_hull_meV_per_atom": 74, "magnetic_order": "ferromagnetic", "kind_of_order_is_decided_in_this_method": false}, "notes_on_the_results": {"notes": ["Of the 5.18 that the ions add to the mean permittivity, 1.59 comes from the vibration at 141 cm⁻¹ (kinetic energy 69% F and 26% V), 1.40 from that at 147 cm⁻¹ (74% F and 25% V) and 0.76 from that at 125 cm⁻¹ (55% V and 39% F). The polar vibrations' mean frequency, weighted by what each adds and taken over inverse squares, is 155 cm⁻¹.", "The lowest optical vibration's kinetic energy is 97% F, and the highest one's 74% O and 26% V.", "For comparison, the crystal was relaxed again and calculated wholly in PBEsol, with a U of 2.4 eV on V, without dispersion forces. Its volume there is 36.2% larger. Its gap on the k-mesh is then 1.51 eV. That gives a mean electronic permittivity of 2.01 and no firm static one, with the lowest vibration at 8 cm⁻¹. That relaxation, and any run in PBEsol with phonons or Berry phases, count in this record's times, but not in its values.", "The remaining notes are on the crystal's structure and ground state.", "Another structure of this formula, one from the Materials Project in space group Pc, lies 47 meV per atom below the crystal.", "The magnetic order is undecided, since the lowest states are too close to rank with confidence.", "The gap depends on the order: in r²SCAN+U+rVV10 and on the same k-points, another state, with opposed spins and no net moment, has a gap that is 0.11 eV wider."]}, "run_times": {"this_property": ["r²SCAN+U+rVV10 finite-difference Γ-point phonons with their ground state (10 atoms, 96 k-points, spin-polarised): 4.4 min on 16 vCPUs (Intel Xeon).", "r²SCAN+U+rVV10 single point with Berry-phase polarisation, 13 runs (10 atoms, 5×5×5 k-mesh, spin-polarised): 30 to 51 s each on 4 vCPUs (Intel Xeon), summing to 7.6 min.", "r²SCAN+U+rVV10 single point with Berry-phase polarisation, 24 runs (10 atoms, 5×5×5 k-mesh, spin-polarised): 9 to 21 s each on 16 vCPUs (Intel Xeon), summing to 5.7 min.", "HSE06 single point (10 atoms, 3×3×3 k-mesh, spin-polarised): 55 s on 16 vCPUs (Intel Xeon).", "HSE06 DFPT permittivity and Born charges with their ground state (10 atoms, 3×3×3 k-mesh, further k-points of its own for the field's response, spin-polarised): 3.9 min on 16 vCPUs (Intel Xeon).", "PBEsol+U single point, 4 runs (10 atoms, spin-polarised): from 4 s (3×3×3 k-mesh, light settings) to 6 s (4×4×4 k-mesh) on 4 vCPUs (AMD EPYC), summing to 20 s.", "PBEsol+U search for the lowest filling of the orbitals, 2 runs (10 atoms, spin-polarised, light settings): 3 s (16 k-points) and 13 s (3×3×3 k-mesh) on 4 vCPUs (AMD EPYC).", "PBEsol+U relaxation, 2 runs (10 atoms, spin-polarised): 8 s (48 k-points, 2 steps) and 36 s (4×4×4 k-mesh, 16 steps) on 4 vCPUs (AMD EPYC).", "PBEsol+U relaxation (10 atoms, 192 k-points, spin-polarised, 2 steps): 15 s on 16 vCPUs (Intel Xeon).", "PBEsol+U single point with band energies (10 atoms, 192 k-points, bands at 119 k-points, spin-polarised): 31 s on 16 vCPUs (Intel Xeon).", "PBEsol+U single point with band energies (10 atoms, 192 k-points, bands at 24 k-points, spin-polarised): 25 s on 4 vCPUs (Intel Xeon).", "PBEsol+U DFPT Γ-point phonons, permittivity and Born charges with their ground state (10 atoms, 84 k-points, further k-points of its own for the field's response, spin-polarised): 65 s on 16 vCPUs (Intel Xeon).", "Together these used 5.1 vCPU-hours."]}}